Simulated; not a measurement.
{"formula": "Cs2LiGaBi2", "space_group": "Ibam", "property": "Bader charges", "method": {"name": "r²SCAN+rVV10, with Bader's analysis of the density", "program": "our DFT code", "known_error": "In our tests on over 100 crystals, our DFT code's and VASP's mean charges of an element differed by 0.01 e in the median, and by about 0.3 e at most, in perchlorates, where our DFT code's match a calculation with all the electrons."}, "notes": ["A Bader charge is not an oxidation state: in a salt it's usually smaller, and in an alloy it also counts how the atoms share the space.", "Our own script averages the atoms' charges, and gives any maximum of the density on a bond between two like atoms of a non-metal or metalloid to those atoms.", "The values leave out spin–orbit coupling.", "The remaining notes are on the crystal's structure and ground state.", "Without spin–orbit coupling, the gap in r²SCAN+rVV10 of a compound of Pb, Bi or Po can be far wider than the real one, as it is in PbTe and Bi₂Te₃.", "With spin–orbit coupling a gap in r²SCAN+rVV10 is usually too narrow, so it needn't be nearer the real one than the gap without."], "values": {"mean_charges_e": {"Cs": 0.66, "Li": 0.87, "Ga": 0.22, "Bi": -1.21}, "mean_basin_volumes_Å3": {"Cs": 42.3, "Li": 4.6, "Ga": 21.3, "Bi": 53.3}}, "structure": {"cell": {"a": 7.124, "b": 17.186, "c": 7.106}, "sites": [["Cs", "8j", 0.2361, 0.1694, 0], ["Li", "4a", 0, 0, 0.25], ["Ga", "4b", 0.5, 0, 0.25], ["Bi", "8j", 0.226, 0.4129, 0]], "relaxed_in": "r²SCAN+rVV10", "starting_structure": "a calculated one from the Alexandria database"}, "ground_state": {"method": "r²SCAN+rVV10", "program": "our DFT code", "energy_above_hull_meV_per_atom": 0, "magnetic_order": "none"}, "notes_on_the_results": {"notes": ["The remaining notes are on the crystal's structure and ground state.", "Spin–orbit coupling takes the ground state's density of states at the Fermi level from 0.00 to 0.02 per eV per atom."]}, "run_times": {"this_property": ["Our DFT code, r²SCAN+rVV10 single point with Bader charges (12 atoms, 120 k-points): 39 s on 4 vCPUs (Intel Xeon)."]}}